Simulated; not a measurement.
{"material": "amorphous C₃₈Si₂₄B₂₀N₁₈ at 3.048 g/cm³", "nominal_atomic_percent": {"B": 20.0, "C": 38.0, "N": 18.0, "Si": 24.0}, "how_its_cells_were_made": "Learned potentials (NEPs) cooled 6 melts of about 100 atoms (starting temperature 4200 to 4900 K) at 9.6 to 40 K/ps, at the stated density. Of several coolings of each, the amorphous one of lowest energy was annealed by the learned potential PET-MAD. The amorphous ones were 6 from NEP89. VASP, in r²SCAN+rVV10 without spin, then relaxed each glass's atoms at 0 K. Springs hindered gas molecules from forming while it was hot. The density is an input. So fast a quench leaves far more dangling bonds than a real film has, and the composition may really crystallise or unmix.", "cell": "Number 2 of 6. One cell's values scatter about the glass's.", "atoms_in_the_cell": {"B": 20, "C": 38, "N": 18, "Si": 24}, "structure": {"method": "A learned potential's quench, last relaxed in r²SCAN+rVV10 by our DFT code.", "cubic_cell_side_angstrom": 9.55, "positions_angstrom": {"B": [[8.05, 5.36, 6.37], [3.37, 1.94, 2.57], [8.07, 2.93, 8.6], [9.17, 5.01, 4.83], [4.68, 0.58, 5.85], [8.27, 1.2, 4.23], [5.67, 8.08, 6.8], [3.86, 6.57, 0.22], [9.32, 4.99, 0.44], [8.89, 4.46, 2.99], [5.47, 2.63, 8.41], [5.79, 5.7, 4.62], [5.49, 4.06, 6.5], [0.38, 7.47, 6.3], [6.61, 8.81, 8.81], [6.19, 4.9, 2.25], [8.87, 6.69, 3.98], [9.13, 0.42, 7.64], [1.83, 3.33, 6.73], [6.29, 4.93, 8.81]], "C": [[2.7, 1.95, 6.98], [5.29, 5.93, 3.13], [7.52, 6.82, 0.42], [7.73, 7.39, 4.89], [2.09, 3.7, 5.13], [4.95, 7.48, 0.75], [8.56, 6.12, 1.24], [8.62, 8.29, 5.73], [4.05, 1.95, 6.17], [4.56, 2.11, 9.38], [5.92, 6.59, 6.59], [5.21, 8.79, 0.01], [3.1, 7.0, 8.52], [6.98, 6.28, 5.59], [6.91, 1.59, 4.81], [6.14, 6.61, 0.95], [5.37, 4.28, 5.02], [0.39, 6.31, 5.13], [5.53, 7.12, 2.19], [8.31, 3.99, 5.66], [7.91, 8.31, 0.1], [4.3, 8.86, 6.66], [6.8, 9.12, 7.27], [2.27, 4.56, 7.74], [8.9, 3.49, 0.21], [7.33, 3.98, 2.73], [8.17, 9.09, 6.8], [5.47, 5.32, 7.4], [5.33, 2.56, 6.93], [5.8, 0.5, 4.72], [5.64, 5.15, 0.73], [7.54, 5.94, 8.74], [0.05, 1.55, 4.95], [8.47, 6.04, 7.75], [4.04, 5.14, 0.77], [0.01, 7.11, 7.85], [9.23, 8.36, 8.79], [9.1, 6.23, 2.53]], "N": [[3.85, 3.26, 2.97], [1.54, 8.59, 6.11], [5.89, 8.34, 2.76], [2.3, 0.1, 8.85], [1.25, 5.43, 0.5], [0.36, 3.39, 2.66], [8.26, 0.05, 3.28], [1.62, 8.16, 1.7], [3.16, 6.32, 5.71], [3.3, 8.6, 3.98], [2.13, 1.4, 3.06], [0.13, 0.84, 1.04], [8.32, 1.86, 7.62], [2.36, 5.72, 3.09], [2.07, 2.69, 0.43], [4.23, 0.86, 2.16], [6.69, 3.35, 8.87], [6.95, 1.38, 1.18]], "Si": [[0.36, 9.26, 4.75], [2.0, 5.47, 4.75], [3.81, 4.96, 2.57], [8.14, 0.19, 1.5], [1.19, 2.57, 3.93], [1.53, 0.48, 7.16], [9.46, 2.74, 6.4], [6.91, 3.42, 4.48], [6.93, 8.7, 4.01], [3.66, 5.68, 7.26], [3.13, 8.02, 5.58], [3.87, 3.25, 4.76], [1.49, 6.14, 8.38], [7.27, 3.1, 1.1], [2.96, 1.77, 8.83], [2.63, 4.24, 9.55], [6.81, 1.42, 6.67], [3.76, 8.68, 8.39], [1.92, 9.19, 3.11], [5.3, 0.92, 0.85], [1.31, 6.45, 1.99], [0.53, 2.52, 1.15], [1.0, 9.07, 0.34], [4.69, 9.38, 3.38]]}}, "density": {"method": "It's an input.", "g_per_cm3": 3.05}, "pressure": {"method": "The static pressure at that density, in r²SCAN+rVV10 by our DFT code.", "known_error": "It was within 1.5 GPa of VASP's in 19 films. It depends on the quench, and isn't a prediction of a deposited film's stress.", "gpa": 8.8}, "thermal_conductivity": {"method": "Calculated by the harmonic theory of Allen and Feldman, in r²SCAN+rVV10 without spin, by our plane-wave PAW DFT code. That relaxed the cell's atoms again at its volume, to 0.003 eV/Å, and found its force constants by perturbation theory, at 500 eV and the k-point (¼, ¼, ¼). They were interpolated to 4×4×4 wavevectors. The long-ranged forces of the Born charges are left out in this cell, where the filled and empty levels at that k-point, which may be a defect's, lie within 0.5 eV, and the levels there are smeared by 0.05 eV. A mode's diffusivity sums its couplings to the others by the heat flux, and we gave that sum's delta function a Gaussian's standard deviation of 2.2 meV, which is four spacings of the lower half of the modes. The modes have Bose–Einstein statistics, and the structure is frozen at every temperature. Anharmonicity, the long free paths of sound waves, any electrons' heat and a film's interfaces are left out.", "known_error": "It failed its check, and can read far too low. For 17 films of silicon nitride, silicon and carbon at room temperature, it gave a median 0.7 of the measured value, and 0.4 to 1.0 for eight in ten. It told them apart no better than one constant does. Hydrogenated silicon came out at a third of the measured value, and a bulk diamond-like carbon at under a tenth. Three carbon films read 0.8 to 1.5 at room temperature, and 0.4 to 0.9 at 100 K.", "cautions": ["Some of these results are doubtful; see the notes after them."], "at_300_k_w_per_m_k": 1.55, "along_x_y_and_z_at_300_k_w_per_m_k": [1.58, 1.57, 1.51], "by_temperature_w_per_m_k": {"100 K": 0.494, "150 K": 0.853, "200 K": 1.15, "250 K": 1.38, "300 K": 1.55, "400 K": 1.79, "500 K": 1.93, "600 K": 2.01}, "notes_on_the_results": {"cautions": ["In this cell, halving or doubling the Gaussian changes the value at 100 K by 25%."]}}, "run_times": ["r²SCAN+rVV10 relaxation, perturbation theory and Allen–Feldman sums in our DFT code (100 atoms): 350 s on 16 vCPUs (AMD EPYC)."]}